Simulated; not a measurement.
{"material": "amorphous Si₉₅B₅ oxynitride with 17% N", "family": "silicate glasses and oxynitrides", "design": {"base": "Si", "second": "B", "second_percent": 5, "third": null, "third_percent": 0, "fourth": null, "fourth_percent": 0, "nitrogen": 17}, "nominal_atomic_percent": {"B": 1.77, "N": 10.97, "O": 53.57, "Si": 33.68}, "method": "One cell of this glass, which learned potentials quenched from the melt and DFT then relaxed. One cell's values scatter about the glass's. Springs kept the hot anions from pairing. So fast a quench leaves more disorder than a real glass has, and the composition may really crystallise or unmix. VASP then calculated the cells in r²SCAN+rVV10 at one k-point, without spin. A cell counts as relaxed if no force is over 0.15 eV/Å. A learned potential proposes how the ions follow a strain or a field, and directions in which it slides are pinned. That can leave one cell's modulus a fifth too high. The moduli are Voigt's averages, an upper bound. Neighbours are counted within 1.32 times the cation's usual distance to its three nearest anions, and their means are over the cations. The mean bond length averages each kind of bond's median. The formation energy is from the elements' crystals and molecules, whose runs had their own cutoff and k-meshes, with no correction. The electrons' responses are plain r²SCAN's. The spectrum is of independent electrons on a finer mesh, with the empty bands raised by HSE06's shift. Tauc's line is fitted where α is 30,000 to 200,000 per cm, and no gap is given where it ends well below the cells' lowest transitions. The index is at 633 nm, from ε∞ in a finite field, with that spectrum's dispersion.", "check_against_measurements": {"summary": "Against measurements on dense films and bulk glasses of oxides and oxynitrides, this method's mean error, and its root-mean-square error in a change, were: density 1% low and 5% (45 cases); Young's modulus 18% low and 21% (29 cases); index 1% high and 3% (34 cases); dielectric constant κ 3% low and 37% (76 cases); Tauc gap 13% low and 23% (31 cases, and 1 with no value). Over amorphous materials of all sorts, they were 1% high and 2% for 50 bond lengths, and 1% high and 13% for 53 coordination numbers. No formation energy or thermal conductivity was compared.", "properties": {"density": {"bar": "met", "least_change_taken_as_resolved": "12%"}, "Young's modulus": {"bar": "missed, with an error in a change of 21% (23% among films), against a bar of 11% and 64% for predicting no change", "least_change_taken_as_resolved": "26%"}, "refractive index": {"bar": "missed, with an error in a change of 4.1% among films, against a bar of 3.5% and 19% for predicting no change", "least_change_taken_as_resolved": "7%"}, "dielectric constant κ": {"bar": "missed, with an error in a change of 37% (45% among films), against a bar of 15% and 90% for predicting no change", "least_change_taken_as_resolved": "57%"}, "Tauc gap": {"bar": "missed, with an error in a change of 23%, against a bar of 9% and 39% for predicting no change", "least_change_taken_as_resolved": "26%"}, "mean bond length": {"bar": "missed, with an error in a change of 2.7% among films, against a bar of 2% and 22% for predicting no change", "least_change_taken_as_resolved": "4%"}, "mean coordination number": {"bar": "missed, with an error in a change of 13% (15% among films), against a bar of 10% and 69% for predicting no change", "least_change_taken_as_resolved": "17%"}}}, "atoms_in_the_cell": {"B": 1, "N": 11, "O": 53, "Si": 34}, "density_g_per_cm3": 2.227, "youngs_modulus_gpa": 90.727, "mean_coordination": 3.971, "mean_bond_length_angstrom": 1.646, "formation_energy_ev_per_atom": -2.558, "static_dielectric_constant": 4.1, "refractive_index": 1.523, "tauc_gap_ev": 6.206, "bulk_modulus_gpa": 57.983, "shear_modulus_gpa": 36.607, "electronic_dielectric_constant": 2.288, "hse06_gap_between_levels_at_gamma_ev": 3.896, "failures": [], "structure_from_the_learned_potential": {"cubic_cell_side_angstrom": 11.36, "positions_angstrom": {"B": [[2.182, 5.847, 11.11]], "N": [[4.718, 3.745, 9.282], [6.983, 3.278, 8.439], [10.666, 2.306, 3.599], [2.086, 4.494, 10.485], [10.865, 4.837, 5.492], [9.17, 1.256, 8.765], [11.149, 2.936, 9.953], [7.813, 6.129, 1.679], [1.99, 10.357, 0.892], [9.365, 2.045, 0.087], [6.641, 2.912, 0.027]], "O": [[8.792, 0.17, 3.727], [6.52, 1.577, 4.39], [8.817, 7.497, 11.341], [4.623, 4.578, 0.443], [3.655, 0.606, 7.515], [0.301, 4.47, 3.33], [5.07, 7.526, 8.815], [10.506, 6.387, 1.867], [1.094, 6.719, 3.613], [3.846, 8.821, 10.888], [5.361, 2.626, 6.48], [3.33, 0.541, 2.867], [3.379, 7.171, 6.773], [3.969, 10.748, 5.147], [1.518, 6.427, 0.819], [6.059, 0.114, 6.547], [4.475, 9.508, 7.345], [9.494, 3.754, 7.522], [6.277, 4.162, 2.545], [7.599, 1.73, 2.115], [0.392, 8.602, 2.022], [0.717, 4.497, 8.015], [8.814, 4.36, 3.51], [2.215, 1.543, 0.527], [11.351, 0.351, 10.65], [1.077, 0.272, 7.478], [4.365, 9.299, 2.052], [2.403, 11.34, 9.756], [3.386, 6.323, 10.615], [5.951, 7.485, 6.329], [7.014, 8.816, 1.611], [6.342, 10.835, 2.981], [0.077, 3.41, 1.152], [4.595, 4.93, 6.903], [7.286, 0.23, 0.024], [5.889, 8.394, 3.922], [7.041, 6.035, 4.319], [4.626, 11.174, 0.285], [10.827, 0.172, 5.279], [1.877, 9.992, 3.689], [4.544, 2.406, 1.726], [2.097, 2.757, 2.752], [1.891, 0.965, 5.057], [9.63, 4.884, 11.285], [0.185, 2.47, 6.424], [11.236, 11.208, 2.602], [6.113, 7.345, 11.086], [2.132, 2.393, 8.724], [5.644, 1.145, 9.613], [8.014, 1.955, 6.398], [2.229, 5.157, 5.433], [6.033, 9.778, 9.924], [4.467, 6.213, 4.588]], "Si": [[6.066, 2.737, 9.788], [1.549, 0.238, 11.116], [2.323, 0.824, 8.381], [2.765, 11.244, 4.224], [3.091, 1.788, 1.882], [0.886, 5.44, 4.597], [5.232, 8.365, 10.178], [5.423, 3.744, 7.669], [0.613, 7.016, 2.049], [1.024, 10.05, 2.303], [5.575, 3.539, 1.219], [3.667, 9.911, 0.708], [10.334, 3.432, 11.339], [0.624, 0.962, 6.09], [8.482, 2.485, 7.892], [1.2, 3.595, 9.333], [3.645, 5.807, 5.928], [5.863, 7.041, 4.77], [10.223, 1.439, 10.007], [10.988, 3.904, 6.967], [4.544, 10.942, 6.651], [3.836, 4.713, 10.376], [6.508, 1.575, 5.994], [5.9, 11.247, 10.608], [7.451, 5.167, 3.015], [10.196, 3.903, 4.16], [10.343, 0.589, 3.784], [5.881, 9.351, 2.638], [7.788, 1.704, 0.516], [9.306, 6.173, 0.827], [7.341, 7.507, 0.742], [4.723, 7.935, 7.308], [0.538, 2.994, 2.59], [7.315, 0.704, 3.308]]}}, "structure_relaxed_by_dft": {"cubic_cell_side_angstrom": 11.363, "positions_angstrom": {"B": [[2.183, 5.857, 11.122]], "N": [[4.726, 3.766, 9.29], [6.98, 3.277, 8.434], [10.672, 2.312, 3.581], [2.081, 4.502, 10.483], [10.872, 4.842, 5.488], [9.166, 1.257, 8.774], [11.138, 2.942, 9.954], [7.817, 6.136, 1.693], [1.99, 10.356, 0.889], [9.372, 2.043, 0.099], [6.652, 2.922, 0.028]], "O": [[8.795, 0.172, 3.712], [6.524, 1.575, 4.394], [8.823, 7.498, 11.355], [4.613, 4.563, 0.457], [3.656, 0.616, 7.516], [0.322, 4.469, 3.329], [5.072, 7.528, 8.818], [10.513, 6.383, 1.88], [1.101, 6.724, 3.62], [3.841, 8.827, 10.884], [5.368, 2.636, 6.469], [3.334, 0.529, 2.866], [3.376, 7.171, 6.78], [3.968, 10.743, 5.152], [1.527, 6.44, 0.83], [6.058, 0.115, 6.553], [4.467, 9.516, 7.36], [9.497, 3.749, 7.517], [6.276, 4.165, 2.551], [7.583, 1.737, 2.117], [0.376, 8.609, 2.028], [0.718, 4.501, 8.02], [8.819, 4.358, 3.509], [2.23, 1.534, 0.523], [11.362, 0.361, 10.648], [1.073, 0.286, 7.479], [4.359, 9.294, 2.049], [2.407, 11.337, 9.754], [3.399, 6.324, 10.625], [5.944, 7.502, 6.328], [7.009, 8.83, 1.598], [6.334, 10.839, 2.985], [0.1, 3.417, 1.141], [4.607, 4.935, 6.901], [7.29, 0.237, 0.02], [5.898, 8.384, 3.908], [7.038, 6.025, 4.337], [4.628, 11.178, 0.285], [10.827, 0.181, 5.271], [1.877, 9.985, 3.688], [4.562, 2.385, 1.728], [2.111, 2.754, 2.748], [1.888, 0.964, 5.05], [9.63, 4.883, 11.305], [0.181, 2.481, 6.412], [11.248, 11.226, 2.59], [6.113, 7.341, 11.094], [2.134, 2.394, 8.742], [5.648, 1.155, 9.62], [8.017, 1.954, 6.401], [2.234, 5.151, 5.434], [6.034, 9.778, 9.934], [4.462, 6.222, 4.586]], "Si": [[6.071, 2.75, 9.793], [1.553, 0.233, 11.114], [2.324, 0.828, 8.384], [2.766, 11.24, 4.225], [3.105, 1.779, 1.883], [0.892, 5.441, 4.599], [5.23, 8.36, 10.185], [5.424, 3.743, 7.671], [0.614, 7.023, 2.056], [1.023, 10.055, 2.299], [5.582, 3.531, 1.225], [3.666, 9.914, 0.706], [10.34, 3.431, 11.35], [0.621, 0.971, 6.086], [8.486, 2.483, 7.899], [1.19, 3.595, 9.339], [3.646, 5.807, 5.929], [5.863, 7.043, 4.772], [10.22, 1.439, 10.012], [10.991, 3.915, 6.967], [4.542, 10.947, 6.657], [3.829, 4.704, 10.394], [6.511, 1.574, 5.997], [5.903, 11.252, 10.61], [7.453, 5.167, 3.026], [10.206, 3.905, 4.156], [10.346, 0.598, 3.773], [5.878, 9.354, 2.634], [7.793, 1.708, 0.521], [9.308, 6.175, 0.841], [7.343, 7.51, 0.746], [4.718, 7.941, 7.315], [0.552, 2.998, 2.581], [7.311, 0.703, 3.305]]}}, "run_times": ["melt and quench on the learned potential PET-MAD-S 1.6 (with VASP's single points, to correct its pressure), 6 runs (96 to 104 atoms): 3,048 to 7,976 s each on 4 vCPUs (AMD EPYC).", "r²SCAN+rVV10 relaxation in VASP, 6 runs (96 to 104 atoms): 260 to 752 s each on 16 vCPUs (AMD EPYC).", "r²SCAN response to a field in VASP, 4 runs (96 to 101 atoms): 819 to 2,122 s each on 16 vCPUs (AMD EPYC, Intel Xeon).", "r²SCAN response to a field in VASP (again, by damped steps, as the Born charges had missed their sum rule), 2 runs (99 to 101 atoms): 866 to 2,193 s each on 16 vCPUs (AMD EPYC, Intel Xeon).", "r²SCAN+rVV10 force constants in VASP, 4 runs (96 to 101 atoms): 251 to 729 s each on 16 vCPUs (AMD EPYC).", "r²SCAN+rVV10 elastic constants in VASP, 6 runs (96 to 104 atoms): 626 to 1,250 s each on 16 vCPUs (AMD EPYC, Intel Xeon).", "HSE06 levels in VASP, 4 runs (96 to 101 atoms): 119 to 196 s each on 16 vCPUs (AMD EPYC, Intel Xeon).", "r²SCAN optical spectrum in VASP, 4 runs (96 to 101 atoms): 358 to 611 s each on 16 vCPUs (AMD EPYC, Intel Xeon)."]}